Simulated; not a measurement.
{"formula": "MnTi3Sn2(PO4)6", "space_group": "R3", "property": "Mössbauer parameters", "of": {"nucleus": "119Sn"}, "method": {"name": "r²SCAN", "program": "dft", "known_error": "In our tests its isomer shifts missed 27 measured ones by 0.12 mm/s on average, and its splittings were typically a quarter off, and too large for tin(II)."}, "notes": ["Those differ slightly, which adds to the error of any difference between the runs, and can by itself fail a check.", "The parameters are for atoms at rest. Velocities are for the γ ray of 23.87 keV. They are calculated without the U, on the structure and in the magnetic order that r²SCAN+U gave. The splitting has the sign of eQVzz, for the excited level's tabulated quadrupole moment Q of −132 mb (Stone, IAEA, INDC(NDS)-0833, 2021). A site's number counts its element's sites in the structure's order.", "The hyperfine field rests on the calculated magnetic order, leaves out its orbital and dipolar parts, and isn't given as a value. At Sb in Pd₂MnSb it was 15% too large (Phys. Rev. C 13, OSTI 7362589).", "The isomer shift is against CaSnO₃ or SnO₂, from the density at the nucleus by a straight line that is fitted to the measured shifts of 27 sites. How well it ranks similar crystals hasn't been tested.", "Spin–orbit coupling is left out, which can move the gradients at and beside Sn. In our tests it moved some heavy elements' by next to nothing, and Bi's in Bi₂Se₃ by over half.", "The gradients are those of the magnetic state, whose order, uneven filling of the orbitals or slight distortion can give a site a gradient or an asymmetry that the structure's symmetry forbids.", "The remaining notes are on the crystal's structure and ground state.", "In our tests on oxides, the gap in r²SCAN with a U missed measured ones by 0.5 eV on average, and was about as often too wide as too narrow.", "r²SCAN+U can choose the wrong magnetic order, or give one to a crystal that really has none."], "caution": "The crystal's structure or ground state is in some doubt; see the notes after the results.", "structure": {"cell": {"a": 8.36, "c": 23.463}, "sites": [["Mn", "3a", 0, 0, 0.0083], ["Ti", "3a", 0, 0, 0.1926], ["Ti", "3a", 0, 0, 0.4962], ["Ti", "3a", 0, 0, 0.7016], ["Sn", "3a", 0, 0, 0.3315], ["Sn", "3a", 0, 0, 0.8734], ["P", "9b", 0.0041, 0.2966, 0.0981], ["P", "9b", 0.0544, 0.6747, 0.2652], ["O", "9b", -0.0208, 0.8021, 0.5439], ["O", "9b", -0.0097, 0.8204, 0.2594], ["O", "9b", 0.0624, 0.2111, 0.7479], ["O", "9b", 0.0936, 0.2479, 0.0509], ["O", "9b", 0.1283, 0.4972, 0.1167], ["O", "9b", 0.1747, 0.7232, 0.3182], ["O", "9b", 0.1613, 0.462, 0.8191], ["O", "9b", 0.1853, 0.7327, 0.6037]], "relaxed_in": "r²SCAN+U (U = 1.7 eV on Mn and 1.4 eV on Ti)", "starting_structure": "a calculated one from the Materials Project"}, "values": {"sites": {"Sn1": {"isomer_shift_mm_per_s": 3.9, "quadrupole_splitting_mm_per_s": 1.88, "Vzz_1e21_V_per_m2": -22.7, "asymmetry": 0, "Vzz_axis": "along c", "contact_hyperfine_field_T": null}, "Sn2": {"isomer_shift_mm_per_s": 3.52, "quadrupole_splitting_mm_per_s": 1.91, "Vzz_1e21_V_per_m2": -23.1, "asymmetry": 0, "Vzz_axis": "along c", "contact_hyperfine_field_T": null}}, "mean_isomer_shift_mm_per_s": 3.71}, "ground_state": {"method": "r²SCAN+U", "program": "dft", "energy_above_hull_meV_per_atom": 5, "magnetic_order": "ferromagnetic", "kind_of_order_is_decided_in_this_method": false}, "notes_on_the_results": {"notes": ["At Sn1 the calculation gives a contact hyperfine field of +0.5 T, counted as positive along the crystal's net spin moment.", "At Sn2 the calculation gives a contact hyperfine field of +0.1 T, counted as positive along the crystal's net spin moment.", "By Löwdin's projections, Sn1's valence shell holds 1.86 s and 1.05 p electrons, of which the p orbital along the axis of Vzz holds 0.50 electrons, and the two across it 0.28 each on average; Sn2's valence shell holds 1.81 s and 1.15 p electrons, of which the p orbital along the axis of Vzz holds 0.56 electrons, and the two across it 0.29 each on average. These counts move charge from anions to cations, so they compare only between sites with like neighbours, and to about 0.03 electron. In our tests such counts followed large changes of a gradient, but not always those of about 10%. In a few test crystals an s electron was worth about +3.6 mm/s of shift, and a p electron −0.4.", "The remaining notes are on the crystal's structure and ground state.", "The magnetic order is undecided, since the lowest states are too close to rank with confidence. The spins lie 8.4 Å or more apart and hardly couple, so they would be paramagnetic at all but the lowest temperatures."]}, "run_times": {"this_property": ["r²SCAN single point, 2 runs (36 atoms, spin-polarised): 16 s (25 k-points) and 35 s (98 k-points) on 16 vCPUs (AMD EPYC).", "r²SCAN single point with electric field gradients (36 atoms, 98 k-points, spin-polarised): 75 s on 16 vCPUs (AMD EPYC).", "r²SCAN single point (36 atoms, 98 k-points, spin-polarised): 81 s on 16 vCPUs (AMD EPYC).", "Together these used 55 vCPU-minutes."]}}